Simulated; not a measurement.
{"formula": "CsAgHfTe3", "space_group": "P2_1/m", "property": "point defect", "of": {"defect": "Te vacancy", "site": ["Te", "2e", 0.5338, 0.25, 0.8705]}, "method": {"name": "DD-RSH-CAM supercell at one k-point, with the atoms held where r²SCAN+rVV10 left them after a search in PBEsol, and corrected for its size", "program": "VASP 6.6.1, with our DFT code for the band gap and the permittivities, and pydefect 0.10.1 for the correction", "known_error": "Seven anion vacancies' levels were 0.2 eV from measured ones on average."}, "notes": ["The remaining notes are on the crystal's structure and ground state.", "r²SCAN+rVV10 puts Cu's and Ag's filled d levels too high, so such a compound's gap is typically 0.6 to 1.1 eV too narrow, and can close.", "With spin–orbit coupling a gap in r²SCAN+rVV10 is usually too narrow, so it needn't be nearer the real one than the gap without."], "caution": "Some of these results are doubtful; see the notes after them.", "structure": {"cell": {"a": 9.495, "b": 4.231, "c": 10.968, "beta": 113.51}, "sites": [["Cs", "2e", 0.2496, 0.25, 0.2774], ["Ag", "2e", 0.0723, 0.25, 0.6004], ["Hf", "2e", 0.6935, 0.25, 0.1632], ["Te", "2e", 0.1119, 0.25, 0.8663], ["Te", "2e", 0.5338, 0.25, 0.8705], ["Te", "2e", 0.7472, 0.25, 0.4348]], "relaxed_in": "r²SCAN+rVV10", "starting_structure": "a calculated one, made by putting other elements into a structure from the Materials Project or the Crystallography Open Database and relaxing it with the learned potential PET-OMat"}, "values": {"host_band_gap_eV": 0.96, "stable_charges": null, "transition_levels": [{"charges": "+2/+1", "above_valence_band_eV": null, "below_conduction_band_eV": null}, {"charges": "+1/0", "above_valence_band_eV": null, "below_conduction_band_eV": null}]}, "ground_state": {"method": "r²SCAN+rVV10", "program": "our DFT code", "energy_above_hull_meV_per_atom": 0, "magnetic_order": "none"}, "notes_on_the_results": {"notes": ["Those differ slightly, which adds to the error of any difference between the runs, and can by itself fail a check.", "Charges from +2 to 0 were calculated, in a supercell of 48 atoms whose images lie 11.3 Å apart. There, at one mean-value k-point, away from Γ, VASP relaxed eight defect structures with PBEsol, and then, with r²SCAN+rVV10, the best at each charge that the defect held. A relaxation stops, often at its first step in the second functional, once it is predicted to gain under 4 meV more in the first or 8 meV in the second, and that gain is counted. One that runs out of steps may have up to 50 meV left. The size correction (after Kumagai and Oba) uses a static permittivity of 8 to 24 by axis, from our DFT code's perturbation theory with r²SCAN. That functional gives this crystal a direct gap of only 0.49 eV, so the permittivity is a rough one, from a coarse k-mesh that avoids the points of high symmetry. Of three sites it is on the one that is lowest at a charge of +2, by 0.08 and 0.26 eV in PBEsol. Its other charges were started only there, and on another site its levels may differ.", "VASP then ran DD-RSH-CAM on two of the defect's structures and on the perfect cell, with the atoms held. Those are the states that were stable in r²SCAN or might become so, and the hybrid hasn't tested any other charge. The valence-band top is the perfect cell's highest level, moved by r²SCAN's step from its k-point to the true top, and the gap of 1.0 eV is DD-RSH-CAM's by our DFT code. These values leave out spin–orbit coupling, which narrows the ground state's gap by 0.13 eV. DD-RSH-CAM's share of exact exchange falls from 100% at short range to 12% at long range, which is the inverse of the crystal's electronic permittivity, and is half way between at 0.4 Å. Where a band edge is made of d levels whose shell isn't full, DD-RSH-CAM's gap can be far too wide: by 1 to 3 eV in the monoxides from MnO to NiO (Liu et al., 2020, J. Phys.: Condens. Matter 32, 015502). In our tests it is 0.7 eV too wide in TiO₂, whose shell is empty, and in LiCoO₂, whose cobalt has no moment, it is 6.5 eV where HSE06 gives 4.2.", "As the Fermi level rises through the gap, the defect's charge seems to go from +2 to +1, then 0. (+2/+1) isn't settled: at a charge of +1, the study in r²SCAN, with self-interaction taken out, traps its electron, and the hybrid binds it less than that study does, and by under 0.6 eV if at all, on a structure from that study. (+1/0) isn't settled: at a charge of +1, the study in r²SCAN, with self-interaction taken out, traps its electron, and the hybrid binds it less than that study does, and by under 0.6 eV if at all, on a structure from that study. It isn't known whether the defect can turn negative.", "Counting from the valence-band top, the study from r²SCAN+rVV10's energies, in HSE06's gap of 0.8 eV, has (+2/+1) at 0.43 eV; (+1/0) not settled. That puts (+2/+1) 0.34 eV below HSE06's conduction-band bottom. That study's energy at a charge of +1 isn't plain r²SCAN's, whose self-interaction tends to spread a carrier. The trapped electron's energy is taken from its orbital, as calculated in the same structure without that carrier. Not all of that study's levels are settled.", "At a charge of +2, its 3 nearest Hf (at first 2.94 Å away) move about 0.3 Å outwards.", "With self-interaction taken out, the study in r²SCAN traps an electron 0.34 eV from the conduction-band bottom, at a charge of +1. Methods can differ by half an eV or more on such a carrier, even on one structure.", "These further numbers aren't settled. A state at a charge of +1 isn't counted, since a carrier is bound less than in r²SCAN with its self-interaction taken out. If it is counted, then by DD-RSH-CAM's own states, at +2 and +1, (+2/+1) lies 0.27 eV below the conduction-band bottom."]}, "run_times": {"this_property": ["Our DFT code, r²SCAN DFPT permittivity and Born charges with their ground state (12 atoms, 120 k-points, further k-points of its own for the field's response): 4.7 min on 16 vCPUs (Intel Xeon).", "Our DFT code, RPA@r²SCAN dielectric matrix at one q-point with its ground state (12 atoms, 2 k-points, 1,686 empty bands, 150 eV screening cutoff): 95 s on 16 vCPUs (Intel Xeon).", "Our DFT code, DD-RSH-CAM single point, 2 runs (12 atoms, 48 k-points): 2.7 to 3.1 min each on 32 vCPUs (Intel Xeon).", "Our DFT code, r²SCAN single point (12 atoms, 24 k-points): 13 s on 4 vCPUs (Intel Xeon).", "Our DFT code, r²SCAN single point (12 atoms, 120 k-points): 12 s on 16 vCPUs (Intel Xeon).", "Our DFT code, r²SCAN single point with band energies (12 atoms, 60 k-points, bands at 118 k-points): 37 s on 16 vCPUs (Intel Xeon).", "Our DFT code, r²SCAN single point with band energies, 2 runs (12 atoms): 26 s (48 k-points, bands at 4 k-points) and 41 s (60 k-points, bands at 21 k-points) on 4 vCPUs (Intel Xeon).", "Our DFT code, HSE06 single point, 2 runs (12 atoms, 48 k-points): 2.1 to 2.3 min each on 32 vCPUs (Intel Xeon).", "Our DFT code, r²SCAN DFPT permittivity and Born charges with their ground state (12 atoms, 30 k-points): 3.0 min on 16 vCPUs (AMD EPYC).", "Our DFT code, r²SCAN DFPT Γ-point phonons with their ground state (12 atoms, 30 k-points): 29 min on 16 vCPUs (Intel Xeon).", "pydefect, finite-size charge corrections, 12 runs: 2 s each on 4 vCPUs, summing to 24 s.", "Its runs, timed or not, include those on the perfect crystal, and the semilocal search for the defect's structures."]}}